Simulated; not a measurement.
{"material": "amorphous Fe₇₅B₁₀P₁₀Co₅", "nominal_atomic_percent": {"B": 10.0, "Co": 5.0, "Fe": 75.0, "P": 10.0}, "how_its_cells_were_made": "The learned potential PET-OMat-S 1.0 cooled 4 melts of about 100 atoms (starting temperature 2400 to 2600 K) at 65 to 73 K/ps, with its pressure corrected to DFT's, to 45% of their starting temperature, and then to 300 K in a few ps. VASP, in r²SCAN at one k-point, with collinear spin from a ferromagnetic start, then relaxed each glass's atoms and volume at 0 K. So fast a quench leaves more disorder than a real glass has, and the composition may really crystallise or unmix.", "cell": "Number 4 of 4. One cell's values scatter about the glass's.", "atoms_in_the_cell": {"B": 11, "Co": 5, "Fe": 77, "P": 10}, "structure": {"method": "A learned potential's quench, relaxed in r²SCAN by VASP.", "cubic_cell_side_angstrom": 10.457, "positions_angstrom": {"B": [[6.39, 3.72, 6.03], [1.99, 4.41, 7.74], [8.33, 5.91, 6.84], [9.83, 5.53, 10.01], [10.34, 0.95, 7.55], [0.03, 1.23, 1.19], [8.98, 1.79, 0.12], [0.28, 8.9, 9.9], [1.38, 10.31, 4.53], [4.76, 3.5, 3.26], [3.16, 7.39, 2.82]], "Co": [[1.11, 4.28, 5.89], [1.12, 2.67, 2.27], [0.64, 9.7, 1.14], [5.44, 6.75, 9.28], [9.18, 2.32, 8.58]], "Fe": [[0.32, 3.07, 0.01], [8.48, 3.83, 10.2], [1.68, 7.18, 1.09], [6.0, 9.79, 1.61], [3.96, 5.43, 2.65], [2.28, 9.28, 9.85], [7.72, 7.69, 2.35], [3.96, 5.01, 8.24], [2.67, 3.69, 3.95], [5.62, 0.37, 4.79], [1.8, 6.39, 7.0], [4.87, 2.79, 5.17], [8.23, 4.37, 5.41], [5.43, 7.24, 3.15], [1.05, 8.44, 5.72], [6.8, 2.83, 3.81], [0.95, 2.01, 4.55], [9.84, 2.68, 6.4], [7.72, 3.99, 7.69], [10.42, 0.55, 9.62], [3.12, 0.65, 8.41], [4.99, 1.41, 2.65], [3.52, 2.9, 1.58], [6.13, 5.69, 6.94], [5.52, 8.18, 5.53], [1.44, 8.52, 3.31], [9.33, 8.63, 4.55], [3.35, 9.48, 5.62], [0.38, 7.11, 8.89], [9.75, 0.24, 5.62], [3.49, 7.18, 4.82], [5.82, 0.09, 7.56], [4.05, 9.32, 3.29], [3.05, 3.03, 9.35], [8.04, 5.03, 3.17], [5.28, 2.88, 7.69], [10.18, 0.46, 3.14], [1.64, 0.59, 6.51], [4.11, 7.74, 0.95], [8.8, 8.83, 9.25], [2.09, 1.26, 0.26], [2.93, 7.03, 9.28], [4.81, 0.91, 10.16], [4.28, 7.35, 7.24], [9.66, 7.47, 0.58], [6.73, 8.24, 7.84], [8.39, 0.18, 7.8], [10.35, 4.17, 3.86], [3.59, 5.02, 5.85], [10.01, 6.11, 5.47], [7.73, 0.51, 3.43], [4.71, 9.05, 9.4], [8.04, 5.77, 0.93], [0.36, 9.45, 7.88], [8.99, 2.64, 2.04], [9.17, 7.9, 6.95], [6.1, 4.04, 1.75], [2.84, 2.84, 6.6], [6.32, 4.65, 9.53], [1.54, 5.07, 9.68], [10.29, 4.98, 1.5], [8.53, 10.28, 0.89], [1.68, 5.98, 3.77], [6.94, 1.76, 1.09], [9.88, 6.71, 3.09], [7.52, 9.57, 5.85], [10.1, 4.89, 7.87], [5.74, 5.12, 4.46], [6.96, 1.98, 9.1], [1.11, 2.57, 8.22], [7.55, 6.93, 4.98], [2.1, 0.43, 2.57], [3.88, 5.15, 0.21], [6.97, 8.02, 0.1], [7.39, 1.78, 6.15], [3.19, 1.24, 4.4], [8.17, 6.31, 8.92]], "P": [[9.02, 2.22, 4.34], [2.49, 8.71, 7.63], [5.11, 3.05, 10.35], [6.63, 8.99, 3.8], [6.79, 10.12, 9.66], [9.64, 8.89, 2.41], [2.02, 4.65, 1.59], [3.65, 10.04, 1.11], [5.82, 6.21, 1.1], [4.16, 1.05, 6.45]]}}, "density": {"method": "The volume that VASP's r²SCAN gave after the learned potential's quench.", "known_error": "Against 31 measured amorphous metals it was 3% high on average, and its root-mean-square error in a change was 9%.", "g_per_cm3": 7.29}}